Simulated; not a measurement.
{"subject": "a clean grain boundary", "material": "Ir (fcc)", "boundary": "Σ73 (981)[-111] symmetric tilt boundary", "method": "Plane-wave PAW DFT in our DFT code, at 0 K, without vibrations or spin–orbit coupling. The cell is a periodic bicrystal of 150 atoms, with two equivalent boundaries about 12 Å apart. r²SCAN relaxed its atoms (to 0.01 eV/Å, from a shaken start in place of the program's test for saddles) and its third vector, with the other two held at r²SCAN's bulk lattice. The boundary's energy is the bicrystal's excess over the perfect crystal, on the same k-points in the plane. The work of separation is the energy to part one boundary into two faces in the same repeat, so it has no plastic work and no larger reconstruction. The faces are as the cut leaves them, and may keep part of the boundary. r²SCAN relaxed the faces on a coarser mesh, and their energy is on the bicrystal's. The values in PBEsol and RPBE are single points on r²SCAN's structures, scaled evenly to each method's own bulk volume. The bicrystal's mesh has 40 k-points, a Gaussian smearing of 0.15 eV is extrapolated to none, and the smooth cutoff's middle is 570 eV in r²SCAN, 450 eV in PBEsol and 450 eV in RPBE. The search for lower electronic states was on for these energies.", "search": "Potentials only proposed the structures. 1,664 trials, many with annealing, varied the grains' slide and the boundary's number of atoms, in one coincidence cell alone. Most ran on the learned potential NEP89, and the learned potential PET-MAD ranked the best. The first two searches, which were independent, ended on the same energy. r²SCAN relaxed 6 candidates, and this is the lowest that ended soundly, or the simplest within 0.003 J/m² plus 0.7% of it. The cut is the weakest that the potential found among 131 flat and wavy ones.", "lab_check": "This sort missed its lab check, of clean boundaries in metals. The median of three of our higher-energy boundaries stood for a polycrystal. The energies were measured hot, and ours are at 0 K. Works of separation are unchecked.", "our_tests": "These are of samples from all our crystals. Of 62 boundaries searched again, about three times as long and from other seeds, 4 fell by 3 to 5% in energy and no other by over 1%. In 30, grains 1.7 times as thick changed the energy by 1.3% on average (at most 6.5%), and the excess volume by 0.03 Å (10% of its mean). Relaxing 13 again, with no symmetry and the program's own tolerances and test for saddles, left 12 within 0.5%, while one grain of the other transformed. On six, VASP's r²SCAN was within 3% of our DFT code's in the work of separation, and in the energy within 4%, or 0.003 J/m² for a twin of 0.02.", "doubts": ["Some of these results are doubtful; see the notes after them."], "geometry": {"relation": "The upper grain is the lower one turned by 180° about the boundary's normal.", "disorientation_deg": 11.6, "lower_grain's_directions": {"x": "[-111]", "y": "[7 -10 17]"}, "r²SCAN_lattice_constants_A": [3.845, 3.845, 3.845], "in_series": ["symmetric tilt about [-111], at 11.6° (the tilt angle, which is 0° on (110))"]}, "boundary_energy_J_m2": {"r²SCAN": 1.535, "PBEsol": 1.667, "RPBE": 1.401}, "work_of_separation_J_m2": {"r²SCAN": 4.82, "PBEsol": 5.11, "RPBE": 3.92}, "agreement": "The methods agree on the sign of the boundary's energy, and span 17% of r²SCAN's value. The methods agree on the sign of the work of separation, and span 25% of r²SCAN's value.", "r²SCAN_plain_faces": {"about": "r²SCAN relaxed the perfect crystal's slab, 14 Å thick or more and in its smallest repeat, at the flat cut on this plane that the potential found weakest. Where the grains' planes differ, it's the mean of their two slabs. The work to those faces is the work of that cleaving less the boundary's energy.", "work_of_cleaving_the_perfect_crystal_J_m2": 6.29, "work_of_separation_to_those_faces_J_m2": 4.75}, "r²SCAN_form": {"about": "A bond joins atoms within 3.28 Å. An atom is disturbed if its nearest shells, of twelve or more atoms, lie, as a root mean square, over a tenth of the shortest bond from their places in either grain. A hole's radius is the distance from its middle to the nearest nucleus. Counts are for one boundary.", "excess_volume_A3_per_A2": 0.29, "repeat_in_coincidence_cells": 1, "repeat's_area_A2": 89.3, "the_boundary's_plane_is": "a mirror", "disturbed_atoms_per_nm2": 31.3, "net_bonds_missing_per_nm2": 17.9, "bonds_cut_in_separation_per_nm2": 51.5, "shortest_distances_A": {"bicrystal": {"Ir–Ir": 2.37}, "bulk": {"Ir–Ir": 2.72}}, "roomiest_hole's_radius_A": {"bicrystal": 2.16, "bulk": 1.92}}, "r²SCAN_sites": {"about": "The 12 most disturbed of the boundary's unlike sites, and then the bulk's.", "columns": ["element", "height_over_the_boundary_A", "in_each_repeat", "bonds", "shortest_bond_A", "mean_bond_A", "voronoi_volume_A3", "bader_charge_e"], "rows": [["Ir", 0.0, 1, 8, 2.44, 2.68, 16.9, 0.06], ["Ir", 0.0, 1, 10, 2.37, 2.69, 14.7, 0.03], ["Ir", 0.0, 1, 10, 2.44, 2.75, 16.2, 0.0], ["Ir", 0.0, 1, 8, 2.37, 2.64, 15.7, 0.05], ["Ir", 1.21, 2, 10, 2.43, 2.67, 14.6, -0.03], ["Ir", 2.12, 2, 11, 2.61, 2.72, 14.7, -0.05], ["Ir", 2.31, 2, 11, 2.63, 2.7, 14.8, -0.01], ["Ir", 1.28, 2, 11, 2.56, 2.68, 14.2, 0.0], ["Ir", 2.45, 2, 11, 2.58, 2.71, 14.8, -0.03], ["Ir", 0.0, 1, 14, 2.8, 2.95, 17.2, -0.01], ["Ir", 1.86, 2, 11, 2.53, 2.74, 15.1, -0.02], ["Ir", 0.0, 1, 11, 2.64, 2.68, 14.5, -0.02], ["Ir", "bulk", null, 12, 2.72, 2.72, 14.2, 0.0]]}, "r²SCAN_other_forms": [{"repeat_in_coincidence_cells": 1, "boundary_energy_J_m2": 1.54, "excess_volume_A3_per_A2": 0.28}, {"repeat_in_coincidence_cells": 1, "boundary_energy_J_m2": 1.603, "excess_volume_A3_per_A2": 0.26}], "r²SCAN_structure": {"about": "The relaxed bicrystal, in Cartesian Å. One boundary lies at z = 12.22, and the other at about 0.", "cell": [[6.66, 0.0, 0.0], [-2.22, 13.412, 0.0], [0.0, 0.0, 24.449]], "atoms": ["Ir 3.35 5.26 0.00", "Ir 1.10 6.83 0.00", "Ir -1.11 8.44 0.00", "Ir 3.31 10.03 0.00", "Ir 1.90 1.03 0.00", "Ir -0.21 2.47 0.00", "Ir 4.85 0.62 0.00", "Ir -1.70 12.52 0.00", "Ir 0.95 11.63 0.00", "Ir 3.40 2.89 1.21", "Ir 1.12 4.44 1.28", "Ir 5.55 5.98 1.31", "Ir 3.33 7.59 1.36", "Ir 1.10 9.19 1.39", "Ir -1.12 10.67 1.66", "Ir 3.26 12.26 1.86", "Ir 3.34 0.39 2.12", "Ir 1.10 1.99 2.31", "Ir 5.58 3.53 2.45", "Ir 3.35 5.10 2.63", "Ir 1.11 6.69 2.70", "Ir -1.11 8.23 2.77", "Ir 3.31 9.78 2.90", "Ir 1.07 11.32 3.08", "Ir -1.13 12.89 3.30", "Ir 5.57 1.04 3.54", "Ir 3.36 2.60 3.79", "Ir 1.13 4.19 3.92", "Ir 5.56 5.74 4.01", "Ir 3.33 7.32 4.10", "Ir 1.10 8.86 4.20", "Ir -1.13 10.40 4.36", "Ir 3.31 11.97 4.53", "Ir 3.32 0.12 4.75", "Ir 1.12 1.70 4.97", "Ir 5.57 3.26 5.16", "Ir 3.35 4.82 5.31", "Ir 1.12 6.38 5.41", "Ir -1.12 7.94 5.51", "Ir 3.31 9.51 5.63", "Ir 1.09 11.07 5.77", "Ir -1.12 12.63 6.01", "Ir 5.56 0.78 6.22", "Ir 3.35 2.34 6.46", "Ir 1.13 3.90 6.60", "Ir 5.56 5.48 6.72", "Ir 3.32 7.03 6.81", "Ir 1.09 8.59 6.91", "Ir -1.13 10.15 7.07", "Ir 3.32 11.71 7.25", "Ir 1.12 13.29 7.47", "Ir 1.13 1.44 7.70", "Ir 5.57 3.01 7.87", "Ir 3.34 4.55 8.02", "Ir 1.11 6.09 8.12", "Ir -1.12 7.67 8.22", "Ir 3.31 9.23 8.31", "Ir 1.08 10.81 8.43", "Ir -1.13 12.37 8.69", "Ir 5.57 0.52 8.92", "Ir 3.37 2.09 9.14", "Ir 1.13 3.63 9.33", "Ir 5.55 5.19 9.45", "Ir 3.33 6.73 9.52", "Ir 1.09 8.31 9.59", "Ir -1.15 9.88 9.78", "Ir 3.34 11.42 9.91", "Ir 1.10 13.02 10.11", "Ir 1.18 1.15 10.36", "Ir 5.56 2.74 10.56", "Ir 3.34 4.22 10.83", "Ir 1.11 5.82 10.87", "Ir -1.11 7.43 10.91", "Ir 3.32 8.97 10.94", "Ir 1.03 10.52 11.01", "Ir 6.14 0.89 12.22", "Ir 3.49 1.78 12.22", "Ir 1.09 8.15 12.22", "Ir 3.34 6.58 12.22", "Ir 5.55 4.97 12.22", "Ir 1.13 3.38 12.22", "Ir 2.54 12.38 12.22", "Ir 4.65 10.94 12.22", "Ir -0.41 12.79 12.22", "Ir 1.03 10.52 13.44", "Ir 3.32 8.97 13.51", "Ir -1.11 7.43 13.54", "Ir 1.11 5.82 13.58", "Ir 3.34 4.22 13.62", "Ir 5.56 2.74 13.88", "Ir 1.18 1.15 14.09", "Ir 1.10 13.02 14.34", "Ir 3.34 11.42 14.53", "Ir -1.15 9.88 14.67", "Ir 1.09 8.31 14.86", "Ir 3.33 6.73 14.93", "Ir 5.55 5.19 15.00", "Ir 1.13 3.63 15.12", "Ir 3.37 2.09 15.30", "Ir 5.57 0.52 15.52", "Ir -1.13 12.37 15.76", "Ir 1.08 10.81 16.02", "Ir 3.31 9.23 16.14", "Ir -1.12 7.67 16.23", "Ir 1.11 6.09 16.33", "Ir 3.34 4.55 16.43", "Ir 5.57 3.01 16.58", "Ir 1.13 1.44 16.75", "Ir 1.12 13.29 16.98", "Ir 3.32 11.71 17.20", "Ir -1.13 10.15 17.38", "Ir 1.09 8.59 17.54", "Ir 3.32 7.03 17.63", "Ir 5.56 5.48 17.73", "Ir 1.13 3.90 17.85", "Ir 3.35 2.34 17.99", "Ir 5.56 0.78 18.23", "Ir -1.12 12.63 18.44", "Ir 1.09 11.07 18.68", "Ir 3.31 9.51 18.82", "Ir -1.12 7.94 18.94", "Ir 1.12 6.38 19.04", "Ir 3.35 4.82 19.14", "Ir 5.57 3.26 19.29", "Ir 1.12 1.70 19.48", "Ir 3.32 0.12 19.70", "Ir 3.31 11.97 19.92", "Ir -1.13 10.40 20.09", "Ir 1.10 8.86 20.24", "Ir 3.33 7.32 20.35", "Ir 5.56 5.74 20.44", "Ir 1.13 4.19 20.53", "Ir 3.36 2.60 20.66", "Ir 5.57 1.04 20.91", "Ir -1.13 12.89 21.15", "Ir 1.07 11.32 21.37", "Ir 3.31 9.78 21.55", "Ir -1.11 8.23 21.68", "Ir 1.11 6.69 21.74", "Ir 3.35 5.10 21.82", "Ir 5.58 3.53 22.00", "Ir 1.10 1.99 22.14", "Ir 3.34 0.39 22.33", "Ir 3.26 12.26 22.59", "Ir -1.12 10.67 22.79", "Ir 1.10 9.19 23.06", "Ir 3.33 7.59 23.09", "Ir 5.55 5.98 23.14", "Ir 1.12 4.44 23.17", "Ir 3.40 2.89 23.23"]}, "notes_on_the_results": {"doubts": ["A lower candidate was set aside, since its grains had distorted to their middles or its relaxation hadn't ended."]}, "run_times": ["search for the boundary's low forms, on the learned potential NEP89 (in LAMMPS) and the learned potential PET-MAD, 2 runs: 519 to 606 s each on 16 vCPUs (AMD EPYC).", "r²SCAN relaxation of the bulk, in our DFT code (1 atoms): 14 s on 16 vCPUs (AMD EPYC).", "r²SCAN relaxation of one form of the boundary, with single points of it and of the perfect crystal, in our DFT code, 6 runs (146 to 152 atoms): 507 to 1,034 s each on 32 vCPUs (AMD EPYC, Intel Xeon).", "r²SCAN single points of the bicrystal and the perfect crystal, in our DFT code, 2 runs (150 atoms): 1,086 to 1,129 s each on 32 vCPUs (AMD EPYC).", "search for the weakest cut, on the learned potential PET-MAD (150 atoms): 186 s on 16 vCPUs (AMD EPYC).", "r²SCAN relaxation and single point of the cleaved cell, in our DFT code, 2 runs (88 to 150 atoms): 4,098 to 4,206 s each on 32 vCPUs (AMD EPYC, Intel Xeon).", "PBEsol relaxation of the bulk, in our DFT code (1 atoms): 16 s on 16 vCPUs (AMD EPYC).", "PBEsol single points of the bicrystal and the perfect crystal, in our DFT code (77 atoms): 514 s on 32 vCPUs (AMD EPYC).", "PBEsol single point of the cleaved cell, in our DFT code (150 atoms): 1,835 s on 32 vCPUs (Intel Xeon).", "RPBE relaxation of the bulk, in our DFT code (1 atoms): 12 s on 16 vCPUs (AMD EPYC).", "RPBE single points of the bicrystal and the perfect crystal, in our DFT code (77 atoms): 552 s on 32 vCPUs (AMD EPYC).", "RPBE single point of the cleaved cell, in our DFT code (150 atoms): 666 s on 32 vCPUs (AMD EPYC).", "r²SCAN single points of the bicrystal and the perfect crystal, in our DFT code, in which at least one calculation stopped for want of memory: 3,316 s on 32 vCPUs (AMD EPYC 9755).", "r²SCAN single points of the bicrystal and the perfect crystal, in our DFT code (152 atoms): 155 s on one H100.", "search for the perfect crystal's weakest flat cut, on the learned potential PET-MAD (88 atoms): 43 s on 8 vCPUs (AMD EPYC)."]}